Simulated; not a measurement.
{"material": "Si₀.₅₃₁₂₅Ge₀.₄₀₆₂₅Sn₀.₀₆₂₅/Si₀.₂₅Ge₀.₇₅ on Si₀.₂₅Ge₀.₇₅(001)", "family": "junctions of silicon, germanium and tin", "design": {"substrate": "Si0.25Ge0.75", "face": "001", "first": "Si0.53125Ge0.40625Sn0.0625", "second": "Si0.25Ge0.75"}, "junction": "Si₀.₅₃₁₂₅Ge₀.₄₀₆₂₅Sn₀.₀₆₂₅/Si₀.₂₅Ge₀.₇₅ on Si₀.₂₅Ge₀.₇₅(001)", "substrate": "Si0.25Ge0.75", "face": "001", "method": "VASP. Each layer is strained to the substrate's lattice and relaxed in r²SCAN+rVV10. Its band edges are HSE06's, plus the shift that spin–orbit coupling gives the valence edge in r²SCAN. A superlattice of the two, relaxed in r²SCAN, lines them up. An alloy's conduction edge is the centre of its lowest unfolded valley. Its valence edge comes from the centre of its cell's three top levels, split again by the standard three-band formula, with its parents' calculated splitting under this strain and the cell's own strength of spin–orbit coupling.", "check_against_measurements": {"summary": "Against 19 measured junctions on (001), the barrier for holes missed by 0.10 eV on average, which passed narrowly. Most were measured by only one laboratory each, 17 have pure silicon as one side, and only three differ in tin, by up to 10%. The four barriers for electrons all join silicon to alloys with at most 35% germanium, so those in germanium-rich or tin alloys are unchecked, as are junctions of germanium with its tin alloys, the (110) face and the gaps.", "properties": {"barrier for holes": {"bar": "met", "least_change_taken_as_resolved": "0.2 eV"}, "barrier for electrons": {"bar": "missed, with only four measured junctions against the six needed, though those were 0.05 eV off on average", "least_change_taken_as_resolved": "0.2 eV"}}}, "limits": "The atoms are at rest and the interfaces abrupt. Each layer is taken as coherent and uniform, whether or not it could be grown so. This method's gaps are mostly too small, by up to about 0.3 eV in cubic III–V compounds, 0.5 in cubic II–VI ones and 0.9 in ZnO, so it can close a narrow gap that is really open. Against the centre of the top levels in cells of 256 atoms, in r²SCAN without spin–orbit coupling, an alloy's valence edge was mostly within 0.04 eV, but up to 0.12 too low in alloys of very unlike anions, whose highest, partly localised level lay up to 0.18 above it. The small cell also mixes the valleys, so the conduction edge can lie 0.3 eV above the cell's lowest level, and is then uncertain by about 0.1.", "definition": "A barrier is the step in energy that a carrier meets in passing from the first layer into the second, as the mean of the superlattice's two interfaces. For electrons it is the second layer's conduction edge less the first's, and for holes the first layer's valence edge less the second's.", "barriers_eV": {"HSE06": {"electrons": 0.197, "holes": -0.132}, "HSE06 with spin–orbit coupling": {"electrons": 0.197, "holes": -0.145}}, "alignment_as_calculated": "of type II, with electrons in the first layer and holes in the second, whose edges lie 0.73 eV apart, though its smaller barrier is near enough to zero for the method's error to change the type", "first_layer": {"material": "Si0.53125Ge0.40625Sn0.0625", "cell": "one special quasirandom structure of 32 atoms", "unstrained_a_by_Vegards_law_A": 5.589, "mean_strain_in_plane_percent": 0.13, "strain_along_growth_axis_percent": -0.32, "mean_tensile_stress_in_plane_GPa": 0.4, "mean_bond_lengths_A": {"Ge–Ge": 2.451, "Ge–Sn": 2.575, "Si–Ge": 2.408, "Si–Si": 2.363, "Si–Sn": 2.545}, "band_gap_eV": {"HSE06": 0.938, "HSE06 with spin–orbit coupling": 0.873}, "HSE06_valleys_above_conduction_edge_eV": {"Δ": [0.1, 0.1, 0.0], "X": [0.21, 0.2, 0.11], "L": [0.43, 0.47, 0.45, 0.44], "Γ": [1.38]}, "splitting_of_top_two_valence_bands_from_its_parents_under_this_strain_eV": 0.011, "small_cells_own_highest_level_above_the_valence_edge_eV": 0.021, "structure_before_relaxing": {"cell_A": [[7.914, 0.0, 0.0], [0.0, 7.914, 0.0], [0.0, 0.0, 11.165]], "symbols": ["Ge", "Si", "Si", "Si", "Si", "Si", "Si", "Ge", "Ge", "Sn", "Ge", "Si", "Sn", "Ge", "Si", "Si", "Si", "Si", "Ge", "Ge", "Si", "Si", "Si", "Ge", "Ge", "Ge", "Ge", "Si", "Si", "Si", "Ge", "Ge"], "positions_A": [[0.0, 0.0, 0.698], [1.978, 0.0, 2.093], [1.978, 1.978, 3.489], [0.0, 1.978, 4.885], [0.0, 0.0, 6.28], [1.978, 0.0, 7.676], [1.978, 1.978, 9.071], [0.0, 1.978, 10.467], [0.0, 3.957, 0.698], [1.978, 3.957, 2.093], [1.978, 5.935, 3.489], [0.0, 5.935, 4.885], [0.0, 3.957, 6.28], [1.978, 3.957, 7.676], [1.978, 5.935, 9.071], [0.0, 5.935, 10.467], [3.957, 0.0, 0.698], [5.935, 0.0, 2.093], [5.935, 1.978, 3.489], [3.957, 1.978, 4.885], [3.957, 0.0, 6.28], [5.935, 0.0, 7.676], [5.935, 1.978, 9.071], [3.957, 1.978, 10.467], [3.957, 3.957, 0.698], [5.935, 3.957, 2.093], [5.935, 5.935, 3.489], [3.957, 5.935, 4.885], [3.957, 3.957, 6.28], [5.935, 3.957, 7.676], [5.935, 5.935, 9.071], [3.957, 5.935, 10.467]]}, "structure_after_relaxing": {"cell_A": [[7.914, 0.0, 0.0], [0.0, 7.914, 0.0], [0.0, 0.0, 11.142]], "symbols": ["Ge", "Si", "Si", "Si", "Si", "Si", "Si", "Ge", "Ge", "Sn", "Ge", "Si", "Sn", "Ge", "Si", "Si", "Si", "Si", "Ge", "Ge", "Si", "Si", "Si", "Ge", "Ge", "Ge", "Ge", "Si", "Si", "Si", "Ge", "Ge"], "positions_A": [[0.005, -0.023, 0.706], [2.019, 0.018, 2.086], [1.975, 1.836, 3.552], [0.012, 1.824, 4.826], [-0.011, 0.005, 6.298], [1.974, -0.005, 7.65], [2.0, 1.931, 9.035], [-0.019, 1.951, 10.36], [-0.074, 3.984, 0.574], [1.965, 3.938, 2.134], [2.005, 6.074, 3.583], [-0.016, 6.08, 4.855], [-0.013, 3.944, 6.24], [2.085, 3.967, 7.753], [1.971, 5.988, 9.063], [0.008, 5.966, 10.388], [3.956, 0.006, 0.735], [5.9, -0.007, 2.051], [5.945, 1.925, 3.464], [3.948, 1.95, 4.933], [3.966, -0.022, 6.327], [5.937, 0.023, 7.622], [5.909, 1.939, 8.994], [3.973, 1.902, 10.412], [4.028, 3.948, 0.61], [5.945, 3.968, 2.089], [5.913, 5.994, 3.498], [3.976, 5.963, 4.961], [3.973, 3.978, 6.286], [5.828, 3.936, 7.722], [5.94, 5.978, 9.02], [3.943, 6.006, 10.441]]}}, "second_layer": {"material": "Si0.25Ge0.75", "cell": "one special quasirandom structure of 32 atoms", "unstrained_a_by_Vegards_law_A": 5.596, "mean_strain_in_plane_percent": 0.0, "strain_along_growth_axis_percent": -0.19, "mean_tensile_stress_in_plane_GPa": 0.2, "mean_bond_lengths_A": {"Ge–Ge": 2.441, "Si–Ge": 2.403, "Si–Si": 2.367}, "band_gap_eV": {"HSE06": 1.003, "HSE06 with spin–orbit coupling": 0.925}, "HSE06_valleys_above_conduction_edge_eV": {"Δ": [0.05, 0.04, 0.0], "X": [0.18, 0.15, 0.09], "L": [0.11, 0.12, 0.1, 0.13], "Γ": [0.69]}, "splitting_of_top_two_valence_bands_from_its_parents_under_this_strain_eV": 0.0, "small_cells_own_highest_level_above_the_valence_edge_eV": 0.003, "structure_before_relaxing": {"cell_A": [[7.914, 0.0, 0.0], [0.0, 7.914, 0.0], [0.0, 0.0, 11.192]], "symbols": ["Ge", "Ge", "Ge", "Ge", "Si", "Ge", "Ge", "Ge", "Ge", "Ge", "Ge", "Ge", "Si", "Si", "Ge", "Ge", "Ge", "Ge", "Ge", "Si", "Ge", "Ge", "Ge", "Ge", "Ge", "Ge", "Si", "Ge", "Si", "Ge", "Si", "Si"], "positions_A": [[0.0, 0.0, 0.7], [1.978, 0.0, 2.098], [1.978, 1.978, 3.498], [0.0, 1.978, 4.896], [0.0, 0.0, 6.296], [1.978, 0.0, 7.694], [1.978, 1.978, 9.094], [0.0, 1.978, 10.492], [0.0, 3.957, 0.7], [1.978, 3.957, 2.098], [1.978, 5.935, 3.498], [0.0, 5.935, 4.896], [0.0, 3.957, 6.296], [1.978, 3.957, 7.694], [1.978, 5.935, 9.094], [0.0, 5.935, 10.492], [3.957, 0.0, 0.7], [5.935, 0.0, 2.098], [5.935, 1.978, 3.498], [3.957, 1.978, 4.896], [3.957, 0.0, 6.296], [5.935, 0.0, 7.694], [5.935, 1.978, 9.094], [3.957, 1.978, 10.492], [3.957, 3.957, 0.7], [5.935, 3.957, 2.098], [5.935, 5.935, 3.498], [3.957, 5.935, 4.896], [3.957, 3.957, 6.296], [5.935, 3.957, 7.694], [5.935, 5.935, 9.094], [3.957, 5.935, 10.492]]}, "structure_after_relaxing": {"cell_A": [[7.914, 0.0, 0.0], [0.0, 7.914, 0.0], [0.0, 0.0, 11.171]], "symbols": ["Ge", "Ge", "Ge", "Ge", "Si", "Ge", "Ge", "Ge", "Ge", "Ge", "Ge", "Ge", "Si", "Si", "Ge", "Ge", "Ge", "Ge", "Ge", "Si", "Ge", "Ge", "Ge", "Ge", "Ge", "Ge", "Si", "Ge", "Si", "Ge", "Si", "Si"], "positions_A": [[-0.004, -0.005, 0.7], [1.989, -0.004, 2.1], [2.006, 1.983, 3.525], [-0.0, 1.983, 4.945], [-0.008, -0.012, 6.29], [1.959, -0.006, 7.651], [1.974, 2.008, 9.035], [-0.0, 1.987, 10.468], [-0.008, 3.963, 0.706], [1.984, 3.962, 2.094], [1.974, 5.932, 3.51], [-0.024, 5.93, 4.917], [0.017, 3.968, 6.311], [1.984, 3.962, 7.631], [2.005, 5.904, 9.051], [-0.023, 5.928, 10.438], [3.963, -0.035, 0.668], [5.927, -0.027, 2.13], [5.909, 1.987, 3.533], [3.957, 2.009, 4.921], [3.965, 0.02, 6.262], [5.955, -0.028, 7.68], [5.94, 1.983, 9.057], [3.958, 1.982, 10.46], [3.967, 3.992, 0.674], [5.931, 3.985, 2.125], [5.938, 5.928, 3.517], [3.979, 5.905, 4.894], [3.938, 3.94, 6.284], [5.928, 3.983, 7.657], [5.91, 5.93, 9.072], [3.979, 5.932, 10.431]]}}, "superlattice_before_relaxing": {"cell_A": [[7.914, 0.0, 0.0], [0.0, 7.914, 0.0], [0.0, 0.0, 33.47]], "symbols": ["Ge", "Si", "Si", "Si", "Si", "Si", "Si", "Ge", "Ge", "Sn", "Ge", "Si", "Sn", "Ge", "Si", "Si", "Si", "Si", "Ge", "Ge", "Si", "Si", "Si", "Ge", "Ge", "Ge", "Ge", "Si", "Si", "Si", "Ge", "Ge", "Ge", "Si", "Si", "Si", "Ge", "Sn", "Ge", "Si", "Si", "Si", "Ge", "Ge", "Ge", "Ge", "Ge", "Si", "Ge", "Ge", "Ge", "Ge", "Si", "Ge", "Ge", "Ge", "Ge", "Ge", "Ge", "Ge", "Si", "Si", "Ge", "Ge", "Ge", "Ge", "Ge", "Si", "Ge", "Ge", "Ge", "Ge", "Ge", "Ge", "Si", "Ge", "Si", "Ge", "Si", "Si", "Ge", "Ge", "Ge", "Ge", "Ge", "Ge", "Ge", "Ge", "Ge", "Ge", "Ge", "Si", "Ge", "Ge", "Si", "Ge"], "positions_A": [[0.005, 7.891, 0.706], [2.019, 0.018, 2.086], [1.975, 1.836, 3.552], [0.012, 1.824, 4.826], [7.903, 0.005, 6.298], [1.974, 7.909, 7.65], [2.0, 1.931, 9.035], [7.895, 1.951, 10.36], [7.84, 3.984, 0.574], [1.965, 3.938, 2.134], [2.005, 6.074, 3.583], [7.898, 6.08, 4.855], [7.901, 3.944, 6.24], [2.085, 3.967, 7.753], [1.971, 5.988, 9.063], [0.008, 5.966, 10.388], [3.956, 0.006, 0.735], [5.9, 7.907, 2.051], [5.945, 1.925, 3.464], [3.948, 1.95, 4.933], [3.966, 7.892, 6.327], [5.937, 0.023, 7.622], [5.909, 1.939, 8.994], [3.973, 1.902, 10.412], [4.028, 3.948, 0.61], [5.945, 3.968, 2.089], [5.913, 5.994, 3.498], [3.976, 5.963, 4.961], [3.973, 3.978, 6.286], [5.828, 3.936, 7.722], [5.94, 5.978, 9.02], [3.943, 6.006, 10.441], [0.005, 7.891, 11.848], [2.019, 0.018, 13.228], [1.975, 1.836, 14.694], [0.012, 1.824, 15.968], [7.84, 3.984, 11.716], [1.965, 3.938, 13.276], [2.005, 6.074, 14.724], [7.898, 6.08, 15.997], [3.956, 0.006, 11.876], [5.9, 7.907, 13.193], [5.945, 1.925, 14.606], [3.948, 1.95, 16.075], [4.028, 3.948, 11.752], [5.945, 3.968, 13.23], [5.913, 5.994, 14.639], [3.976, 5.963, 16.103], [7.91, 7.909, 17.413], [1.989, 7.91, 18.813], [2.006, 1.983, 20.238], [7.913, 1.983, 21.657], [7.906, 7.902, 23.002], [1.959, 7.908, 24.364], [1.974, 2.008, 25.748], [7.914, 1.987, 27.181], [7.906, 3.963, 17.418], [1.984, 3.962, 18.807], [1.974, 5.932, 20.223], [7.89, 5.93, 21.63], [0.017, 3.968, 23.023], [1.984, 3.962, 24.344], [2.005, 5.904, 25.764], [7.891, 5.928, 27.151], [3.963, 7.879, 17.381], [5.927, 7.887, 18.843], [5.909, 1.987, 20.245], [3.957, 2.009, 21.634], [3.965, 0.02, 22.975], [5.955, 7.886, 24.393], [5.94, 1.983, 25.77], [3.958, 1.982, 27.172], [3.967, 3.992, 17.387], [5.931, 3.985, 18.838], [5.938, 5.928, 20.23], [3.979, 5.905, 21.607], [3.938, 3.94, 22.997], [5.928, 3.983, 24.37], [5.91, 5.93, 25.785], [3.979, 5.932, 27.144], [7.91, 7.909, 28.584], [1.989, 7.91, 29.984], [2.006, 1.983, 31.409], [7.913, 1.983, 32.829], [7.906, 3.963, 28.59], [1.984, 3.962, 29.978], [1.974, 5.932, 31.394], [7.89, 5.93, 32.801], [3.963, 7.879, 28.552], [5.927, 7.887, 30.014], [5.909, 1.987, 31.417], [3.957, 2.009, 32.805], [3.967, 3.992, 28.558], [5.931, 3.985, 30.009], [5.938, 5.928, 31.401], [3.979, 5.905, 32.778]]}, "superlattice_after_relaxing": {"cell_A": [[7.914, 0.0, 0.0], [0.0, 7.914, 0.0], [0.0, 0.0, 33.47]], "symbols": ["Ge", "Si", "Si", "Si", "Si", "Si", "Si", "Ge", "Ge", "Sn", "Ge", "Si", "Sn", "Ge", "Si", "Si", "Si", "Si", "Ge", "Ge", "Si", "Si", "Si", "Ge", "Ge", "Ge", "Ge", "Si", "Si", "Si", "Ge", "Ge", "Ge", "Si", "Si", "Si", "Ge", "Sn", "Ge", "Si", "Si", "Si", "Ge", "Ge", "Ge", "Ge", "Ge", "Si", "Ge", "Ge", "Ge", "Ge", "Si", "Ge", "Ge", "Ge", "Ge", "Ge", "Ge", "Ge", "Si", "Si", "Ge", "Ge", "Ge", "Ge", "Ge", "Si", "Ge", "Ge", "Ge", "Ge", "Ge", "Ge", "Si", "Ge", "Si", "Ge", "Si", "Si", "Ge", "Ge", "Ge", "Ge", "Ge", "Ge", "Ge", "Ge", "Ge", "Ge", "Ge", "Si", "Ge", "Ge", "Si", "Ge"], "positions_A": [[0.003, 7.915, 0.783], [2.04, 0.019, 2.109], [1.985, 1.836, 3.574], [0.019, 1.821, 4.846], [7.906, 0.003, 6.314], [1.974, 7.907, 7.665], [2.003, 1.926, 9.044], [7.896, 1.95, 10.355], [7.824, 3.967, 0.646], [1.976, 3.943, 2.161], [2.016, 6.078, 3.607], [7.899, 6.084, 4.868], [7.903, 3.946, 6.256], [2.086, 3.969, 7.773], [1.973, 5.993, 9.075], [0.011, 5.967, 10.387], [3.961, 0.028, 0.715], [5.882, 7.919, 2.082], [5.934, 1.918, 3.514], [3.942, 1.95, 4.972], [3.964, 7.891, 6.352], [5.939, 0.023, 7.634], [5.906, 1.936, 9.003], [3.972, 1.89, 10.427], [4.044, 3.93, 0.638], [5.934, 3.956, 2.147], [5.903, 6.0, 3.523], [3.977, 5.964, 4.992], [3.972, 3.981, 6.311], [5.827, 3.937, 7.739], [5.937, 5.982, 9.033], [3.941, 6.018, 10.459], [0.003, 7.892, 11.836], [1.985, 0.023, 13.247], [1.947, 1.85, 14.706], [-0.004, 1.937, 16.014], [7.847, 3.983, 11.7], [1.966, 3.933, 13.263], [1.978, 6.061, 14.719], [7.897, 5.968, 16.037], [3.955, 0.007, 11.92], [5.93, 7.905, 13.211], [5.971, 1.949, 14.588], [3.963, 1.947, 16.008], [4.026, 3.947, 11.741], [5.949, 3.969, 13.198], [5.939, 5.967, 14.63], [3.976, 5.963, 16.032], [7.879, 7.917, 17.433], [1.978, 7.919, 18.816], [1.998, 1.988, 20.239], [7.915, 1.989, 21.664], [7.905, 7.899, 22.993], [1.959, 7.906, 24.351], [1.974, 2.014, 25.728], [7.918, 1.997, 27.168], [7.913, 3.946, 17.344], [1.968, 3.951, 18.787], [1.965, 5.926, 20.204], [7.892, 5.922, 21.626], [0.018, 3.969, 23.023], [1.985, 3.963, 24.329], [2.006, 5.897, 25.746], [7.895, 5.917, 27.135], [3.991, 7.887, 17.443], [5.936, 7.893, 18.897], [5.916, 2.006, 20.254], [3.956, 2.017, 21.626], [3.966, 0.016, 22.956], [5.954, 7.885, 24.383], [5.94, 1.986, 25.759], [3.953, 1.989, 27.153], [3.958, 3.98, 17.378], [5.946, 3.977, 18.802], [5.946, 5.908, 20.224], [3.976, 5.894, 21.586], [3.936, 3.941, 22.988], [5.926, 3.985, 24.359], [5.91, 5.926, 25.773], [3.976, 5.925, 27.122], [7.923, 7.906, 28.545], [1.991, 7.907, 29.959], [2.016, 1.97, 31.397], [7.897, 1.949, 32.768], [7.905, 3.965, 28.599], [1.995, 3.965, 29.984], [1.985, 5.946, 31.395], [7.872, 5.975, 32.756], [3.95, 7.877, 28.509], [5.925, 7.883, 29.933], [5.9, 1.938, 31.367], [3.976, 1.935, 32.786], [3.968, 3.994, 28.549], [5.921, 3.985, 30.018], [5.929, 5.973, 31.361], [4.0, 5.983, 32.777]]}, "run_times": ["r²SCAN+rVV10 relaxation of a strained layer in VASP, 2 runs (32 atoms): 1,491 to 1,498 s each on 16 vCPUs (AMD EPYC).", "r²SCAN and HSE06 levels of a strained layer in VASP, 2 runs (32 atoms): 1,374 to 3,359 s each on 16 vCPUs (AMD EPYC, Intel Xeon).", "r²SCAN levels of a strained layer, without and with spin–orbit coupling, in VASP, 2 runs (32 atoms): 400 to 682 s each on 16 vCPUs (AMD EPYC, Intel Xeon).", "r²SCAN relaxation of the superlattice in VASP (96 atoms): 1,181 s on 60 vCPUs (AMD EPYC)."]}